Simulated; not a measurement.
{"formula": "CuSn(BO3)2", "space_group": "P-1", "property": "electric field gradients and quadrupole couplings", "method": {"name": "r²SCAN+U (U = 3 eV on Cu)", "program": "dft", "known_error": "In our tests on 74 crystals, none a known magnet or with a U, 83 quadrupole couplings lay typically 10% from the measured ones, but small ones can be far off, and in four salts with nearly degenerate d orbitals Fe's Mössbauer splittings were mostly 1.6 to 3 times too large."}, "notes": ["The gradients are for atoms at rest. Vzz is the tensor's principal value of largest size. A coupling is the size of eQVzz/h, for the isotope's tabulated quadrupole moment Q (Stone, IAEA, INDC(NDS)-0833, 2021). A site's number counts its element's sites in the structure's order.", "Spin–orbit coupling is left out, which can move the gradients at and beside Sn. In our tests it moved some heavy elements' by next to nothing, and Bi's in Bi₂Se₃ by over half.", "The gradients are those of the magnetic state, whose order, uneven filling of the orbitals or slight distortion can give a site a gradient or an asymmetry that the structure's symmetry forbids. Where it makes a site's atoms differ, the largest is given. An NQR line leaves out the hyperfine field of that order, which would split it.", "The remaining notes are on the crystal's structure and ground state.", "In our tests on ten oxides and oxychlorides of divalent Cu, the gap in r²SCAN with a U missed measured ones by 0.4 eV on average, and was from 1.0 too narrow to 0.4 too wide.", "r²SCAN+U can choose the wrong magnetic order, or give one to a crystal that really has none.", "With a U, an order of the d orbitals can distort a crystal far more than it really does."], "caution": "Some of these results are doubtful; see the notes after them.", "values": {"sites": {"Cu": {"Vzz_1e21_V_per_m2": -22.2, "asymmetry": 0.02, "Vzz_axis": "at 89° to its shortest bond (to O)", "isotope": "63Cu", "quadrupole_coupling_size_MHz": 118, "highest_NQR_line_MHz": 59.1}, "Sn": {"Vzz_1e21_V_per_m2": -9.5, "asymmetry": 0.15}, "B": {"Vzz_1e21_V_per_m2": 2.76, "asymmetry": 0.11, "isotope": "11B", "quadrupole_coupling_size_MHz": 2.71, "highest_NQR_line_MHz": 1.36}, "O1": {"Vzz_1e21_V_per_m2": -9.74, "asymmetry": 0.28, "isotope": "17O", "quadrupole_coupling_size_MHz": 6.03, "highest_NQR_line_MHz": 1.78}, "O2": {"Vzz_1e21_V_per_m2": -8.89, "asymmetry": 0.27, "isotope": "17O", "quadrupole_coupling_size_MHz": 5.5, "highest_NQR_line_MHz": 1.63}, "O3": {"Vzz_1e21_V_per_m2": -8.17, "asymmetry": 0.91, "isotope": "17O", "quadrupole_coupling_size_MHz": 5.05, "highest_NQR_line_MHz": 1.36}}}, "structure": {"cell": {"a": 4.665, "b": 4.695, "c": 5.515, "alpha": 89.08, "beta": 67.24, "gamma": 62.21}, "sites": [["Cu", "1a", 0, 0, 0], ["Sn", "1g", 0, 0.5, 0.5], ["B", "2i", 0.4792, 0.7734, 0.2541], ["O", "2i", 0.1997, 0.0602, 0.2467], ["O", "2i", 0.2213, 0.2301, 0.7488], ["O", "2i", 0.462, 0.4919, 0.2674]], "relaxed_in": "r²SCAN+U (U = 3 eV on Cu)", "starting_structure": "a calculated one from the Open Quantum Materials Database"}, "ground_state": {"method": "r²SCAN+U", "program": "dft", "energy_above_hull_meV_per_atom": 42, "magnetic_order": "antiferromagnetic"}, "notes_on_the_results": {"notes": ["By Löwdin's projections, Cu's d orbitals hold 9.22 electrons, and dxy + dx²−y² − (dxz + dyz)/2 − dz² is −0.73, with z along the axis of Vzz. These counts move charge from anions to cations, so they compare only between sites with like neighbours, and to about 0.03 electron. A positive imbalance makes Vzz more positive, but uneven p orbitals, which aren't counted, often outweigh it.", "Where the asymmetry is near 1, Vzz's sign and axis say little.", "The remaining notes are on the crystal's structure and ground state.", "The crystal's relaxation began in space group R-3 with 10 atoms in the primitive cell, and didn't keep that symmetry.", "The electrons with a U may settle in several states, and this is the lowest that a search found in this cell."]}, "run_times": {"this_property": ["r²SCAN+U single point with electric field gradients (20 atoms, 216 k-points, spin-polarised): 33 s on 16 vCPUs (AMD EPYC).", "r²SCAN+U single point (20 atoms, 216 k-points, spin-polarised): 53 s on 16 vCPUs (AMD EPYC).", "Together these used 23 vCPU-minutes."]}}